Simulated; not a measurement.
{"material": "monolayer GaTe on ZrSiSe", "family": "contacts to monolayer semiconductors", "design": {"channel": "GaTe", "contact": "ZrSiSe", "face": null}, "system": "monolayer GaTe on ZrSiSe", "channel": "GaTe", "contact": "ZrSiSe", "contact_structure": "ZrSiS type", "contact_face": "(001)", "method": "One unstrained sheet on a slab of the contact, relaxed in r²SCAN+rVV10 by our DFT code, with 0.1 eV of Gaussian smearing, from a structure that the learned potential PET-MAD had chosen and relaxed. The free sheet's HSE06 band edges, with spin–orbit shifts from r²SCAN in VASP, are placed by the electrostatic potential at the sheet's innermost atoms. The values are the cells' weighted mean.", "check_against_measurements": {"summary": "Against published spectra of 18 monolayers on clean conductors (such as those of Bruix et al.), hole barriers were 0.20 eV off (root mean square, and 0.64 at worst), and the change from one channel to another 0.13 eV off, while three monolayer transistors' electron barriers (Xing et al. and Liu et al.) were 0.16 to 0.63 eV under the calculated ones. The change from one contact to another is much less sure: in those spectra it was 0.23 eV off, no better than predicting no change (0.20), and in devices, mostly of thicker flakes that were calculated as one sheet, it was 0.34 eV off against 0.42, a gain that rests on one laboratory's series, with only 5 of 14 large calculated changes measured at half their size or more. One more measured contact gave no result, as its relaxation didn't settle. A later comparison, with one spectrum each of MoSSe, WSSe, PtTe₂, phosphorene, arsenene and PbI₂ (such as that of Sakano et al.), was worse: their hole barriers were 0.38 eV off (0.73 for phosphorene), and a change of channel 0.41 eV, against 0.73 for predicting none. Beyond those, only the dichalcogenides of Mo and W, PtSe₂, InSe and GaSe were compared. The other properties, the metallic compounds and most of the other contacts weren't.", "properties": {"electron barrier": {"bar": "missed, with an error of 0.23 eV in a change of contact in spectra, against 0.20 for predicting no change, though it met the bar in devices and, over all the spectra, for a change of channel", "least_change_taken_as_resolved": "0.45 eV"}, "hole barrier": {"bar": "missed, with an error of 0.23 eV in a change of contact in spectra, against 0.20 for predicting no change, though it met the bar in devices and, over all the spectra, for a change of channel", "least_change_taken_as_resolved": "0.45 eV"}}, "failed": {"a barrier's change between two contacts, against spectra": "an error in a change of 0.23 eV, against a bar of 0.40 and 0.20 for predicting no change, though it beat that against devices"}}, "limits": "This is an ideal, clean and static contact to an undoped sheet, unlike a metal that is evaporated straight onto one. The free sheet's edges are moved rigidly, which leaves out the contact's screening of the gap and the mixing of their states. Barriers read from transistors can be far lower. Only pure Fe, Co and Ni have spin, and no charge density wave is looked for, though a contact's free top layer can relax into one. The sheet can shift one thin slab's work function by up to about 0.3 eV.", "definitions": "The electron barrier is the sheet's conduction edge less the Fermi level, and the hole barrier the Fermi level less its valence edge. The spacing is between the two facing planes of atoms. The work of separation parts the two without letting either relax.", "free_sheet": {"structure": "GaSe type", "lattice_A": [4.064, 4.064], "ionisation_energy_eV": 5.626, "electron_affinity_eV": 3.504}, "values": {"electron_barrier_eV": 1.343, "hole_barrier_eV": 0.779, "work_function_of_slab_underside_eV": 4.915, "vacuum_level_change_on_adding_sheet_eV": -0.064, "rigid_work_of_separation_J_per_m2": 0.28, "spacing_between_outer_planes_A": 3.395}, "cells": [{"contact_thickness": "2 layers", "contact_strains": [0.0338, -0.0367], "area_A2": 143.02, "weight": 1, "values": {"electron_barrier_eV": 1.343, "hole_barrier_eV": 0.779, "work_function_of_slab_underside_eV": 4.915, "vacuum_level_change_on_adding_sheet_eV": -0.064, "rigid_work_of_separation_J_per_m2": 0.28, "spacing_between_outer_planes_A": 3.395}, "largest_force_eV_per_A": 0.006, "structure_from_learned_potential": {"cell_A": [[-8.128, 0.0, 0.0], [-2.032, -17.597, 0.0], [0.0, 0.0, 37.605]], "symbols": ["Ga", "Ga", "Te", "Te", "Ga", "Ga", "Te", "Te", "Ga", "Ga", "Te", "Te", "Ga", "Ga", "Te", "Te", "Ga", "Ga", "Te", "Te", "Ga", "Ga", "Te", "Te", "Ga", "Ga", "Te", "Te", "Ga", "Ga", "Te", "Te", "Ga", "Ga", "Te", "Te", "Ga", "Ga", "Te", "Te", "Se", "Se", "Se", "Se", "Se", "Se", "Se", "Se", "Se", "Se", "Se", "Zr", "Zr", "Zr", "Zr", "Zr", "Zr", "Zr", "Zr", "Zr", "Zr", "Zr", "Si", "Si", "Si", "Si", "Si", "Si", "Si", "Si", "Si", "Si", "Si", "Si", "Si", "Si", "Si", "Si", "Si", "Si", "Si", "Si", "Si", "Si", "Zr", "Zr", "Zr", "Zr", "Zr", "Zr", "Zr", "Zr", "Zr", "Zr", "Zr", "Se", "Se", "Se", "Se", "Se", "Se", "Se", "Se", "Se", "Se", "Se", "Se", "Se", "Se", "Se", "Se", "Se", "Se", "Se", "Se", "Se", "Se", "Zr", "Zr", "Zr", "Zr", "Zr", "Zr", "Zr", "Zr", "Zr", "Zr", "Zr", "Si", "Si", "Si", "Si", "Si", "Si", "Si", "Si", "Si", "Si", "Si", "Si", "Si", "Si", "Si", "Si", "Si", "Si", "Si", "Si", "Si", "Si", "Zr", "Zr", "Zr", "Zr", "Zr", "Zr", "Zr", "Zr", "Zr", "Zr", "Zr", "Se", "Se", "Se", "Se", "Se", "Se", "Se", "Se", "Se", "Se", "Se"], "positions_A": [[-13.517, -24.655, 29.311], [-13.523, -24.661, 26.883], [-13.514, -22.312, 30.589], [-13.516, -22.309, 25.623], [-9.433, -24.671, 29.318], [-9.438, -24.675, 26.894], [-9.438, -22.322, 30.589], [-9.442, -22.334, 25.633], [-11.474, -21.154, 29.317], [-11.481, -21.158, 26.894], [-11.472, -18.801, 30.58], [-11.474, -18.81, 25.647], [-13.512, -17.633, 29.316], [-13.522, -17.639, 26.892], [-13.506, -15.278, 30.573], [-13.506, -15.282, 25.658], [-7.416, -21.134, 29.311], [-7.42, -21.139, 26.883], [-7.416, -18.796, 30.598], [-7.421, -18.794, 25.611], [-9.439, -17.617, 29.313], [-9.443, -17.621, 26.886], [-9.443, -15.28, 30.603], [-9.45, -15.283, 25.606], [-11.464, -14.102, 29.317], [-11.467, -14.105, 26.891], [-11.471, -11.763, 30.605], [-11.477, -11.771, 25.61], [-7.423, -14.108, 29.313], [-7.432, -14.114, 26.887], [-7.413, -11.755, 30.574], [-7.413, -11.753, 25.655], [-9.456, -10.582, 29.313], [-9.464, -10.587, 26.888], [-9.448, -8.233, 30.581], [-9.448, -8.231, 25.64], [-5.365, -10.588, 29.319], [-5.369, -10.59, 26.894], [-5.374, -8.244, 30.599], [-5.378, -8.256, 25.617], [-6.279, -3.201, 22.197], [-3.14, -1.603, 22.203], [0.004, -0.003, 22.197], [-7.572, -8.001, 22.2], [-4.433, -6.4, 22.197], [-1.292, -4.802, 22.2], [-8.868, -12.8, 22.201], [-5.724, -11.2, 22.197], [-2.588, -9.599, 22.2], [-7.02, -15.999, 22.202], [-3.876, -14.4, 22.196], [-3.785, -3.999, 21.062], [-0.644, -2.404, 21.063], [-5.632, -0.801, 21.063], [-5.076, -8.803, 21.063], [-1.938, -7.199, 21.062], [-6.924, -5.604, 21.063], [-6.371, -13.6, 21.062], [-3.23, -12.001, 21.063], [-8.219, -10.399, 21.063], [-4.523, -16.801, 21.063], [-9.51, -15.2, 21.063], [-4.711, -2.401, 18.925], [-1.57, -0.802, 18.926], [-8.59, -16.798, 18.925], [-6.004, -7.201, 18.926], [-2.864, -5.6, 18.925], [-7.851, -4.001, 18.926], [-7.298, -11.999, 18.926], [-4.156, -10.4, 18.926], [-1.017, -8.8, 18.926], [-5.45, -15.199, 18.926], [-2.309, -13.6, 18.926], [-5.356, -4.801, 18.906], [-2.216, -3.201, 18.906], [-7.203, -1.601, 18.906], [-6.649, -9.6, 18.906], [-3.509, -8.0, 18.905], [-8.496, -6.401, 18.905], [-7.942, -14.399, 18.906], [-4.802, -12.8, 18.906], [-1.662, -11.2, 18.906], [-4.063, -0.001, 18.906], [-2.955, -15.999, 18.906], [-6.28, -3.199, 16.756], [-3.14, -1.6, 16.756], [0.0, 0.0, 16.756], [-7.574, -7.999, 16.756], [-4.433, -6.399, 16.756], [-1.293, -4.799, 16.756], [-8.867, -12.798, 16.756], [-5.726, -11.198, 16.756], [-2.586, -9.598, 16.756], [-7.019, -15.997, 16.756], [-3.879, -14.398, 16.756], [-3.787, -3.999, 15.71], [-0.646, -2.4, 15.71], [-5.634, -0.8, 15.71], [-5.08, -8.798, 15.71], [-1.94, -7.199, 15.71], [-6.927, -5.599, 15.71], [-6.373, -13.598, 15.71], [-3.233, -11.998, 15.71], [-8.22, -10.398, 15.71], [-4.526, -16.797, 15.71], [-9.513, -15.197, 15.71], [-6.28, -3.199, 13.508], [-3.14, -1.6, 13.508], [0.0, 0.0, 13.508], [-7.574, -7.999, 13.508], [-4.433, -6.399, 13.508], [-1.293, -4.799, 13.508], [-8.867, -12.798, 13.508], [-5.726, -11.198, 13.508], [-2.586, -9.598, 13.508], [-7.019, -15.997, 13.508], [-3.879, -14.398, 13.508], [-3.787, -3.999, 12.459], [-0.646, -2.4, 12.459], [-5.634, -0.8, 12.459], [-5.08, -8.798, 12.459], [-1.94, -7.199, 12.459], [-6.927, -5.599, 12.459], [-6.373, -13.598, 12.459], [-3.233, -11.998, 12.459], [-8.22, -10.398, 12.459], [-4.526, -16.797, 12.459], [-9.513, -15.197, 12.459], [-4.71, -2.4, 10.296], [-1.57, -0.8, 10.296], [-8.59, -16.797, 10.296], [-6.003, -7.199, 10.296], [-2.863, -5.599, 10.296], [-7.851, -3.999, 10.296], [-7.296, -11.998, 10.296], [-4.156, -10.398, 10.296], [-1.016, -8.798, 10.296], [-5.449, -15.197, 10.296], [-2.309, -13.598, 10.296], [-5.357, -4.799, 10.296], [-2.217, -3.199, 10.296], [-7.204, -1.6, 10.296], [-6.65, -9.598, 10.296], [-3.51, -7.999, 10.296], [-8.497, -6.399, 10.296], [-7.943, -14.398, 10.296], [-4.803, -12.798, 10.296], [-1.662, -11.198, 10.296], [-4.064, 0.0, 10.296], [-2.956, -15.997, 10.296], [-6.28, -3.199, 8.145], [-3.14, -1.6, 8.145], [0.0, 0.0, 8.145], [-7.574, -7.999, 8.145], [-4.433, -6.399, 8.145], [-1.293, -4.799, 8.145], [-8.867, -12.798, 8.145], [-5.726, -11.198, 8.145], [-2.586, -9.598, 8.145], [-7.019, -15.997, 8.145], [-3.879, -14.398, 8.145], [-3.787, -3.999, 7.0], [-0.646, -2.4, 7.0], [-5.634, -0.8, 7.0], [-5.08, -8.798, 7.0], [-1.94, -7.199, 7.0], [-6.927, -5.599, 7.0], [-6.373, -13.598, 7.0], [-3.233, -11.998, 7.0], [-8.22, -10.398, 7.0], [-4.526, -16.797, 7.0], [-9.513, -15.197, 7.0]]}, "structure_after_dft": {"cell_A": [[-8.128, 0.0, 0.0], [-2.032, -17.597, 0.0], [0.0, 0.0, 37.605]], "symbols": ["Ga", "Ga", "Te", "Te", "Ga", "Ga", "Te", "Te", "Ga", "Ga", "Te", "Te", "Ga", "Ga", "Te", "Te", "Ga", "Ga", "Te", "Te", "Ga", "Ga", "Te", "Te", "Ga", "Ga", "Te", "Te", "Ga", "Ga", "Te", "Te", "Ga", "Ga", "Te", "Te", "Ga", "Ga", "Te", "Te", "Se", "Se", "Se", "Se", "Se", "Se", "Se", "Se", "Se", "Se", "Se", "Zr", "Zr", "Zr", "Zr", "Zr", "Zr", "Zr", "Zr", "Zr", "Zr", "Zr", "Si", "Si", "Si", "Si", "Si", "Si", "Si", "Si", "Si", "Si", "Si", "Si", "Si", "Si", "Si", "Si", "Si", "Si", "Si", "Si", "Si", "Si", "Zr", "Zr", "Zr", "Zr", "Zr", "Zr", "Zr", "Zr", "Zr", "Zr", "Zr", "Se", "Se", "Se", "Se", "Se", "Se", "Se", "Se", "Se", "Se", "Se", "Se", "Se", "Se", "Se", "Se", "Se", "Se", "Se", "Se", "Se", "Se", "Zr", "Zr", "Zr", "Zr", "Zr", "Zr", "Zr", "Zr", "Zr", "Zr", "Zr", "Si", "Si", "Si", "Si", "Si", "Si", "Si", "Si", "Si", "Si", "Si", "Si", "Si", "Si", "Si", "Si", "Si", "Si", "Si", "Si", "Si", "Si", "Zr", "Zr", "Zr", "Zr", "Zr", "Zr", "Zr", "Zr", "Zr", "Zr", "Zr", "Se", "Se", "Se", "Se", "Se", "Se", "Se", "Se", "Se", "Se", "Se"], "positions_A": [[-13.526, -24.656, 29.246], [-13.531, -24.654, 26.818], [-13.521, -22.314, 30.51], [-13.522, -22.301, 25.557], [-9.436, -24.678, 29.254], [-9.436, -24.683, 26.829], [-9.441, -22.328, 30.509], [-9.44, -22.343, 25.569], [-11.476, -21.162, 29.254], [-11.477, -21.168, 26.83], [-11.474, -18.806, 30.497], [-11.472, -18.817, 25.588], [-13.518, -17.64, 29.252], [-13.522, -17.645, 26.827], [-13.511, -15.281, 30.49], [-13.509, -15.285, 25.596], [-7.422, -21.134, 29.246], [-7.424, -21.132, 26.817], [-7.423, -18.798, 30.52], [-7.425, -18.789, 25.539], [-9.443, -17.617, 29.246], [-9.443, -17.616, 26.818], [-9.451, -15.283, 30.526], [-9.454, -15.281, 25.529], [-11.467, -14.104, 29.248], [-11.466, -14.105, 26.821], [-11.479, -11.769, 30.526], [-11.481, -11.774, 25.533], [-7.431, -14.114, 29.249], [-7.436, -14.116, 26.824], [-7.42, -11.757, 30.49], [-7.419, -11.752, 25.592], [-9.466, -10.586, 29.247], [-9.472, -10.586, 26.819], [-9.456, -8.236, 30.498], [-9.456, -8.224, 25.578], [-5.369, -10.593, 29.251], [-5.368, -10.596, 26.826], [-5.379, -8.252, 30.52], [-5.38, -8.264, 25.548], [-6.279, -3.199, 22.165], [-3.142, -1.599, 22.17], [0.003, 0.001, 22.165], [-7.571, -7.999, 22.169], [-4.433, -6.398, 22.166], [-1.293, -4.799, 22.17], [-8.869, -12.797, 22.168], [-5.723, -11.198, 22.167], [-2.588, -9.598, 22.167], [-7.022, -15.996, 22.169], [-3.875, -14.397, 22.166], [-3.789, -3.996, 21.036], [-0.645, -2.402, 21.035], [-5.636, -0.797, 21.036], [-5.078, -8.801, 21.036], [-1.942, -7.196, 21.036], [-6.925, -5.602, 21.036], [-6.373, -13.597, 21.035], [-3.232, -11.999, 21.036], [-8.221, -10.396, 21.035], [-4.525, -16.798, 21.034], [-9.514, -15.196, 21.036], [-4.711, -2.399, 18.905], [-1.57, -0.8, 18.904], [-8.59, -16.797, 18.905], [-6.003, -7.199, 18.905], [-2.863, -5.598, 18.905], [-7.85, -4.0, 18.905], [-7.297, -11.998, 18.904], [-4.156, -10.398, 18.905], [-1.016, -8.798, 18.905], [-5.449, -15.197, 18.904], [-2.309, -13.598, 18.905], [-5.357, -4.799, 18.88], [-2.217, -3.199, 18.88], [-7.204, -1.6, 18.88], [-6.65, -9.598, 18.88], [-3.51, -7.998, 18.88], [-8.497, -6.399, 18.88], [-7.944, -14.397, 18.88], [-4.802, -12.798, 18.88], [-1.663, -11.198, 18.88], [-4.064, 0.0, 18.88], [-2.955, -15.997, 18.88], [-6.28, -3.199, 16.734], [-3.14, -1.6, 16.734], [0.0, 0.0, 16.734], [-7.574, -7.999, 16.734], [-4.433, -6.399, 16.734], [-1.293, -4.799, 16.734], [-8.867, -12.798, 16.734], [-5.726, -11.198, 16.734], [-2.586, -9.598, 16.734], [-7.019, -15.997, 16.734], [-3.879, -14.398, 16.734], [-3.787, -3.999, 15.702], [-0.646, -2.4, 15.702], [-5.634, -0.8, 15.702], [-5.08, -8.798, 15.702], [-1.94, -7.199, 15.702], [-6.927, -5.599, 15.702], [-6.373, -13.598, 15.702], [-3.233, -11.998, 15.702], [-8.22, -10.398, 15.702], [-4.526, -16.797, 15.702], [-9.513, -15.197, 15.702], [-6.28, -3.199, 13.558], [-3.14, -1.6, 13.558], [0.0, 0.0, 13.558], [-7.574, -7.999, 13.558], [-4.433, -6.399, 13.558], [-1.293, -4.799, 13.558], [-8.867, -12.798, 13.558], [-5.726, -11.198, 13.558], [-2.586, -9.598, 13.558], [-7.019, -15.997, 13.558], [-3.879, -14.398, 13.558], [-3.787, -3.999, 12.526], [-0.646, -2.4, 12.526], [-5.634, -0.8, 12.526], [-5.08, -8.798, 12.526], [-1.94, -7.199, 12.526], [-6.927, -5.599, 12.526], [-6.373, -13.598, 12.526], [-3.233, -11.998, 12.526], [-8.22, -10.398, 12.526], [-4.526, -16.797, 12.526], [-9.513, -15.197, 12.526], [-4.71, -2.4, 10.368], [-1.57, -0.8, 10.368], [-8.59, -16.797, 10.368], [-6.003, -7.199, 10.368], [-2.863, -5.599, 10.368], [-7.851, -3.999, 10.368], [-7.296, -11.998, 10.368], [-4.156, -10.398, 10.368], [-1.016, -8.798, 10.368], [-5.449, -15.197, 10.368], [-2.309, -13.598, 10.368], [-5.357, -4.799, 10.368], [-2.217, -3.199, 10.368], [-7.204, -1.6, 10.368], [-6.65, -9.598, 10.368], [-3.51, -7.999, 10.368], [-8.497, -6.399, 10.368], [-7.943, -14.398, 10.368], [-4.803, -12.798, 10.368], [-1.662, -11.198, 10.368], [-4.064, 0.0, 10.368], [-2.956, -15.997, 10.368], [-6.28, -3.199, 8.223], [-3.14, -1.6, 8.223], [0.0, 0.0, 8.223], [-7.574, -7.999, 8.223], [-4.433, -6.399, 8.223], [-1.293, -4.799, 8.223], [-8.867, -12.798, 8.223], [-5.726, -11.198, 8.223], [-2.586, -9.598, 8.223], [-7.019, -15.997, 8.223], [-3.879, -14.398, 8.223], [-3.787, -3.999, 7.088], [-0.646, -2.4, 7.088], [-5.634, -0.8, 7.088], [-5.08, -8.798, 7.088], [-1.94, -7.199, 7.088], [-6.927, -5.599, 7.088], [-6.373, -13.598, 7.088], [-3.233, -11.998, 7.088], [-8.22, -10.398, 7.088], [-4.526, -16.797, 7.088], [-9.513, -15.197, 7.088]]}}], "run_times": ["starting structure from the learned potential PET-MAD (172 atoms): 73 s on 16 vCPUs (Intel Xeon).", "r²SCAN+rVV10 relaxation in our DFT code (172 atoms): 1,097 s on 60 vCPUs (AMD EPYC).", "r²SCAN+rVV10 single point in our DFT code (172 atoms): 383 s on 60 vCPUs (Intel Xeon).", "r²SCAN+rVV10 single points on the whole and its two parts in our DFT code (172 atoms): 368 s on 60 vCPUs (AMD EPYC)."]}